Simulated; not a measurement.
{"formula": "Hf3Ge2", "space_group": "P4/mbm", "property": "thermal expansion", "method": {"name": "the quasi-harmonic approximation to first order (Grüneisen's relation), by finite displacements in r²SCAN", "program": "The DFT code for the forces and stresses, with our own scripts for the phonons and their sums", "known_error": "In our test of r²SCAN on 24 metals, mostly elements, the mean coefficient near 300 K was typically 10% from the measured one, and nine in ten were within 27%, while along an axis r²SCAN and PBEsol differed by up to 7 × 10⁻⁶/K in seven metals, and by 17 in a layered one."}, "notes": ["The phonons are frozen waves at 3 special wavevectors, in supercells of up to 40 atoms, with the crystal pulled and pushed by up to 0.8%.", "The modes and the stiffness are kept as at 0 K, so above 300 K a real crystal's coefficient usually rises further than these do.", "The full quasi-harmonic approximation, which lets the crystal soften as it swells and here, as a simplification, takes each frequency as a straight line in the strain, is no surer than the first order.", "The listed modes are at the volume of 0 K, and their Grüneisen parameters are for pressure from all sides. A single mode's is less sure than a group's, above all at a low frequency.", "In a metal the axes are much less sure than their mean.", "Left out are defects, melting and other changes of phase, and any anharmonicity beyond the modes' shift with strain.", "A mean coefficient is over the directions, and at one temperature unless a range is named. The bulk moduli are Reuss's bound. Those at 0 and 300 K are the static lattice's at those temperatures' volumes, so they have only the softening that comes from swelling. The modes are grouped by frequency, and their Grüneisen parameters are weighted by heat capacity. Those, the thermal pressures and any compliances are at the volume of 0 K with zero-point motion, and the mean coefficient is the thermal pressure over three times the modulus there.", "Wavevectors q are in the reciprocal axes of the conventional cell.", "The values leave out spin–orbit coupling."], "structure": {"cell": {"a": 7.115, "c": 3.703}, "sites": [["Hf", "2a", 0, 0, 0], ["Hf", "4h", 0.1698, 0.6698, 0.5], ["Ge", "4g", 0.3692, 0.8692, 0]], "relaxed_in": "r²SCAN", "starting_structure": "a calculated one from the Materials Project"}, "values": {"mean_linear_expansion_at_300_K_1e-6_per_K": 8.0, "expansion_by_axis_at_300_K_1e-6_per_K": {"a": 7.9, "b": 7.9, "c": 8.4}, "thermal_pressure_by_axis_at_300_K_MPa_per_K": {"a": 3.5, "b": 3.5, "c": 3.2}, "compliances_at_0_K_per_TPa": {"S11 + S12": 3.77, "S13": -1.6, "S33": 6.0}, "mean_linear_expansion_by_temperature_1e-6_per_K": {"100 K": 5.7, "200 K": 7.6, "300 K": 8.0, "400 K": 8.2, "500 K": 8.3, "700 K": 8.4, "1000 K": 8.4, "1300 K": 8.4}, "mean_linear_expansion_from_300_to_1000_K_1e-6_per_K": 8.3, "fully_quasi_harmonic_expansion_at_300_K_1e-6_per_K": 8.4, "mean_gruneisen_parameter_at_300_K": 1.58, "mean_frequency_by_third_of_the_modes_cm-1": {"lowest": 92, "middle": 142, "highest": 215}, "gruneisen_parameter_by_third_of_the_modes": {"lowest": 1.6, "middle": 1.6, "highest": 1.6}, "part_of_mean_expansion_by_third_of_the_modes_1e-6_per_K": {"lowest": 2.7, "middle": 2.7, "highest": 2.6}, "thermal_pressure_at_300_K_MPa_per_K": 3.4, "zero_point_swelling_percent_of_volume": 0.27, "volume_at_300_K_Å3_per_atom": 18.9, "density_at_300_K_g_per_cm3": 11.96, "static_bulk_modulus_GPa": 142, "bulk_modulus_at_0_K_GPa": 140, "bulk_modulus_at_300_K_GPa": 138, "heat_capacity_at_constant_pressure_at_300_K_J_per_K_mol_atoms": 24.5, "specific_heat_at_300_K_J_per_g_K": 0.18, "electrons_part_of_heat_capacity_J_per_K_mol_atoms": 0.4, "calculated_wavevectors": [{"at": "X", "percent_of_zone": 25.0, "modes_as_cm-1_and_gruneisen_parameter": [[59, 1.5], [59, 1.5], [67, 1.7], [67, 1.7], [96, 1.7], [96, 1.7], [99, 1.6], [99, 1.6], [112, 1.2], [112, 1.2], [124, 1.5], [124, 1.5], [131, 1.9], [131, 1.9], [132, 1.5], [132, 1.5], [137, 1.7], [137, 1.7], [188, 1.52], [188, 1.52], [201, 1.68], [201, 1.68], [208, 1.59], [208, 1.59], [209, 1.59], [209, 1.59], [214, 1.57], [214, 1.57], [242, 1.93], [242, 1.93]]}, {"at": "q = (1/2, 0, 1/4)", "percent_of_zone": 50.0, "modes_as_cm-1_and_gruneisen_parameter": [[64, 1.4], [64, 1.4], [86, 1.4], [86, 1.4], [100, 1.3], [100, 1.3], [104, 1.7], [104, 1.7], [108, 1.8], [108, 1.8], [122, 1.8], [122, 1.8], [130, 1.4], [130, 1.4], [131, 1.7], [131, 1.7], [138, 1.6], [138, 1.6], [193, 1.55], [193, 1.55], [203, 1.56], [203, 1.56], [205, 1.59], [205, 1.59], [211, 1.53], [211, 1.53], [216, 1.63], [216, 1.63], [240, 1.91], [240, 1.91]]}, {"at": "R", "percent_of_zone": 25.0, "modes_as_cm-1_and_gruneisen_parameter": [[67, 2.5], [67, 2.5], [90, 1.4], [90, 1.4], [106, 1.5], [106, 1.5], [111, 1.7], [111, 1.7], [116, 1.8], [116, 1.8], [120, 1.4], [120, 1.4], [123, 2.0], [123, 2.0], [132, 1.4], [132, 1.4], [136, 1.5], [136, 1.5], [196, 1.7], [196, 1.7], [204, 1.59], [204, 1.59], [208, 1.48], [208, 1.48], [212, 1.42], [212, 1.42], [221, 1.63], [221, 1.63], [238, 1.93], [238, 1.93]]}]}, "ground_state": {"method": "r²SCAN", "program": "dft", "energy_above_hull_meV_per_atom": 0, "magnetic_order": "none"}, "notes_on_the_results": {"notes": ["As a check, a set that samples the zone more coarsely (one special wavevector, in a supercell of 40 atoms) gives a mean coefficient of 8.0 × 10⁻⁶/K and a mean Grüneisen parameter of 1.58, both at 300 K. Along an axis the two sets' coefficients differ by up to 0.4 × 10⁻⁶/K. Both sets were chosen by the learned potentials PET-OMAD and PET-MAD, which give 11.0 and 10.4 × 10⁻⁶/K for the mean coefficient at 300 K, on structures that the potentials relaxed and DFT didn't.", "In the coarser set of wavevectors, the Grüneisen parameters of the groups of modes differ by up to 0.03, and their mean frequencies by up to 1%.", "No mode at these wavevectors has a negative Grüneisen parameter.", "In DFT the crystal has no imaginary mode at the wavevectors that were calculated for these numbers, near the volume that zero-point motion gives it. The electrons are smeared by 0.25 eV, which can hide an instability that comes from states near the Fermi level. The crystal is stable throughout the zone in the learned potentials PET-OMAD, PET-MAD and PET-OMat, on structures that the potentials relaxed and DFT didn't.", "A separate calculation of its harmonic spectrum, by frozen waves, found no imaginary mode at its own wavevectors."]}, "run_times": {"this_property": ["The learned potential PET-OMAD, relaxation, and quasi-harmonic phonons in supercells (10-atom unit cell): 73 s on 4 vCPUs (Intel Xeon).", "The learned potential PET-MAD, relaxation, and quasi-harmonic phonons in supercells (10-atom unit cell): 1.8 min on 4 vCPUs (Intel Xeon).", "The learned potential PET-OMat, relaxation, and quasi-harmonic phonons in supercells (10-atom unit cell): 72 s on 4 vCPUs (Intel Xeon).", "r²SCAN single point, 14 runs (10 atoms, 288 k-points): 13 to 22 s each on 4 vCPUs (AMD EPYC), summing to 4.5 min.", "r²SCAN single point, 64 runs: from 25 s (20 atoms, 72 k-points) to 1.9 min (40 atoms, 48 k-points) on 16 vCPUs (AMD EPYC), summing to 65 min.", "Together these used 18 vCPU-hours."]}}